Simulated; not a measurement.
{"formula": "VPt4Zn3", "space_group": "P4/mmm", "property": "plasma frequency and Fermi velocity", "method": {"name": "r²SCAN", "program": "The DFT code and BoltzTraP2 26.3.1", "known_error": "In our tests on 28 metals, its plasma frequencies missed the measured ones by 13% in the median and were mostly too high, most of all in the magnets Fe and FeSn, at 1.7 and 2.6 times the measured."}, "notes": ["BoltzTraP2 interpolated the bands from 1107 irreducible k-points. The sums over the Fermi surface are at 300 K, without spin–orbit coupling, averaged over magnetic domains. The plasma frequency is Drude's, unscreened. All electrons are taken to have one mean free path λ, which isn't calculated. Correlations that make electrons heavier are left out.", "These are the figures of the magnetic order that is given, and can change much with that order.", "The remaining notes are on the crystal's structure and ground state.", "r²SCAN can give a metal moments that are too large, or that the real one lacks, and can choose the wrong order."], "values": {"plasma_frequency_eV": 4.2, "rms_fermi_velocity_1e5_m_per_s": 5.29, "resistivity_times_mean_free_path_1e-16_ohm_m2": 16.3, "lowest_plasma_frequency_eV": 3.75, "highest_plasma_frequency_eV": 4.4, "resistivity_times_mean_free_path_along_best_axis_1e-16_ohm_m2": 14.9, "resistivity_times_mean_free_path_along_worst_axis_1e-16_ohm_m2": 20.1}, "structure": {"cell": {"a": 2.822, "c": 14.316}, "sites": [["V", "1a", 0, 0, 0], ["Pt", "2h", 0.5, 0.5, 0.1275], ["Pt", "2h", 0.5, 0.5, 0.3764], ["Zn", "1b", 0, 0, 0.5], ["Zn", "2g", 0, 0, 0.2542]], "relaxed_in": "r²SCAN", "starting_structure": "a calculated one from the Alexandria database"}, "ground_state": {"method": "r²SCAN", "program": "dft", "energy_above_hull_meV_per_atom": 9, "magnetic_order": "antiferromagnetic"}, "notes_on_the_results": {"notes": ["The plasma frequency is 4.40 eV in the ab plane and 3.75 along c, with a root mean square of 4.20. On their own k-mesh, these sums have 0.34 states per eV and atom at the Fermi level.", "The resistivity times λ is 14.9 × 10⁻¹⁶ Ω m² in the ab plane and 20.1 along c, with a harmonic mean of 16.3."]}, "run_times": {"this_property": ["r²SCAN single point with band energies, 10 runs (16 atoms, 648 k-points, spin-polarised): from 53 s (bands at 72 k-points) to 2.0 min (bands at 320 k-points) on 16 vCPUs (AMD EPYC), summing to 14 min.", "BoltzTraP2, band interpolation and Boltzmann transport, 4 runs (16 atoms, 24 bands): from 7 s (72 irreducible k-points) to 27 s (1,107 irreducible k-points) on 4 vCPUs (AMD EPYC), summing to 64 s.", "Together these used 3.7 vCPU-hours."]}}